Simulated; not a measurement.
{"formula": "Ta4Nb5W2", "space_group": "P-1", "property": "electric field gradients and quadrupole couplings", "method": {"name": "r²SCAN", "program": "dft", "known_error": "In our tests on 74 crystals, 83 quadrupole couplings of various elements lay typically 10% from the measured ones, and within 25% four times in five, though small ones can be far off."}, "notes": ["The gradients are for atoms at rest. Vzz is the tensor's principal value of largest size. A coupling is the size of eQVzz/h, for the isotope's tabulated quadrupole moment Q (Stone, IAEA, INDC(NDS)-0833, 2021). A site's number counts its element's sites in the structure's order.", "Spin–orbit coupling is left out, which can move the gradients at and beside Ta and W. In our tests it moved some heavy elements' by next to nothing, and Bi's in Bi₂Se₃ by over half.", "We haven't compared a gradient at W with measurement, so the known error doesn't cover it."], "caution": "Some of these results are doubtful; see the notes after them.", "structure": {"cell": {"a": 2.847, "b": 7.151, "c": 9.644, "alpha": 92.65, "beta": 96.05, "gamma": 97.61}, "sites": [["Ta", "2i", 0.0902, 0.8178, 0.4507], ["Ta", "2i", 0.1926, 0.6334, 0.9112], ["Nb", "1a", 0, 0, 0], ["Nb", "2i", 0.2901, 0.4569, 0.3622], ["Nb", "2i", 0.4517, 0.0874, 0.2702], ["W", "2i", 0.3662, 0.2746, 0.8193]], "relaxed_in": "r²SCAN", "starting_structure": "a calculated one from the Alexandria database"}, "values": {"sites": {"Ta1": {"Vzz_1e21_V_per_m2": -4.28, "asymmetry": 0.82, "isotope": "181Ta", "quadrupole_coupling_size_MHz": 328, "highest_NQR_line_MHz": 65.3}, "Ta2": {"Vzz_1e21_V_per_m2": 3.29, "asymmetry": 0.4, "isotope": "181Ta", "quadrupole_coupling_size_MHz": 252, "highest_NQR_line_MHz": 53.2}, "Nb1": {"Vzz_1e21_V_per_m2": -4.68, "asymmetry": 0.67, "Vzz_axis": "towards a neighbouring W", "isotope": "93Nb", "quadrupole_coupling_size_MHz": 36.2, "highest_NQR_line_MHz": 5.81}, "Nb2": {"Vzz_1e21_V_per_m2": -3.51, "asymmetry": 0.07, "Vzz_axis": "along its bonds to Ta and W", "isotope": "93Nb", "quadrupole_coupling_size_MHz": 27.2, "highest_NQR_line_MHz": 4.53}, "Nb3": {"Vzz_1e21_V_per_m2": -2.19, "asymmetry": 0.59, "Vzz_axis": "along b", "isotope": "93Nb", "quadrupole_coupling_size_MHz": 17.0, "highest_NQR_line_MHz": 2.75}, "W": {"Vzz_1e21_V_per_m2": -4.87, "asymmetry": 0.84}}}, "ground_state": {"method": "r²SCAN", "program": "dft", "energy_above_hull_meV_per_atom": 26, "magnetic_order": "none"}, "notes_on_the_results": {"notes": ["At Nb3, a coarser mesh of k-points changes the gradient by 11%.", "By Löwdin's projections, Nb1's d orbitals hold 4.38 electrons, and dxy + dx²−y² − (dxz + dyz)/2 − dz² is +0.07, with z along the axis of Vzz; Nb2's d orbitals hold 4.40 electrons, and dxy + dx²−y² − (dxz + dyz)/2 − dz² is +0.03, with z along the axis of Vzz; Nb3's d orbitals hold 4.40 electrons, and dxy + dx²−y² − (dxz + dyz)/2 − dz² is +0.02, with z along the axis of Vzz. These counts move charge from anions to cations, so they compare only between sites with like neighbours, and to about 0.03 electron. A positive imbalance makes Vzz more positive, but uneven p orbitals, which aren't counted, often outweigh it.", "At Ta1, Ta2 and W, a coarser mesh of k-points may change the gradient by up to a quarter, or by 0.04 × 10²¹ V/m² where it is small.", "Where the asymmetry is near 1, Vzz's sign and axis say little."]}, "run_times": {"this_property": ["r²SCAN single point with electric field gradients, 2 runs (11 atoms): 19 s (510 k-points) and 35 s (1,056 k-points) on 16 vCPUs (AMD EPYC).", "r²SCAN single point (11 atoms, 510 k-points): 30 s on 16 vCPUs (AMD EPYC).", "Together these used 22 vCPU-minutes."]}}